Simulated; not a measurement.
{"formula": "Ag3ZrF7", "space_group": "Cm", "property": "relaxed structure and formation energy", "method": {"name": "r²SCAN", "program": "dft", "known_error": "On oxides and halides in our tests, it missed measured formation enthalpies by 0.07 eV per atom and volumes by 1% on average. Its competing phases and elements may have used any of our builds. Put on one zero, their energies agreed within 0.13 meV per atom in nine of ten, but about one magnetic run in fifty ended in another state."}, "notes": ["A learned potential took the relaxation's first steps, and DFT finished it. No distortion of lower symmetry was looked for, except any that an order of spins or orbitals brings, so the crystal may be unstable against one.", "The hull is built from a list of measured and predicted phases of these elements, in the same method. Most of those were relaxed by a learned potential and then loosely by DFT, which in a few left the potential's cell as it was.", "In our tests the cohesive energies of 22 transition metals missed by 0.4 eV per atom on average, and a compound carries its elements' errors in proportion.", "A label such as Ag1 counts that element's sites, in the structure's order.", "The formation energy is relative to fcc Ag, ω-Zr (lower in r²SCAN than its usual form) and F₂ molecules.", "Our list of phases has no other structure of this formula, so none was compared.", "r²SCAN puts Cu's and Ag's filled d levels too high, so such a compound's gap is typically 1 to 2 eV too narrow, and can close."], "caution": "Some of these results are doubtful; see the notes after them.", "structure": {"cell": {"a": 7.73, "b": 7.612, "c": 6.272, "beta": 119.99}, "sites": [["Ag", "2a", 0, 0, 0], ["Ag", "4b", 0.0103, 0.214, 0.6062], ["Zr", "2a", 0.5563, 0, 0.1073], ["F", "2a", 0.3392, 0, 0.2043], ["F", "2a", 0.6304, 0, 0.8292], ["F", "2a", 0.8697, 0, 0.2804], ["F", "4b", 0.1453, 0.2884, 0.338], ["F", "4b", 0.3651, 0.1892, 0.8626]], "relaxed_in": "r²SCAN", "before_relaxation": {"source": "a calculated one from the Alexandria database", "space_group": "Cm", "cell": {"a": 7.769, "b": 8.12, "c": 6.43, "beta": 120.69}, "sites": [["Ag", "2a", 0, 0, 0], ["Ag", "4b", 0.0265, 0.214, 0.6264], ["Zr", "2a", 0.571, 0, 0.1242], ["F", "2a", 0.3347, 0, 0.1912], ["F", "2a", 0.6496, 0, 0.8521], ["F", "2a", 0.8892, 0, 0.303], ["F", "4b", 0.1592, 0.3079, 0.3702], ["F", "4b", 0.3878, 0.1856, 0.8826]]}}, "values": {"formation_energy_eV_per_atom": -2.484, "energy_above_hull_meV_per_atom": 15, "cohesive_energy_eV_per_atom": 4.34, "band_gap_eV": 2.11, "gap_is_direct": false, "least_direct_gap_eV": 2.13, "density_g_per_cm3": 5.69, "volume_Å3_per_atom": 14.53, "magnetic_order": "none", "dimensions_of_bonding": 3, "is_polar": true, "nearest_neighbours_Å": {"Zr–F": 2.04, "Ag–F": 2.27}, "neighbours": {"Ag1": "7 F (5 at 2.27 to 2.56 and 2 at 2.86 Å) and 2 Ag at 2.99 Å", "Ag2": "6 F at 2.39 to 2.50 Å and 1 Ag at 2.99 Å", "Zr": "7 F at 2.04 to 2.10 Å", "F1": "1 Zr at 2.05 Å and 1 Ag at 2.27 Å (Zr–F–Ag 136°)", "F2, F3 and F5": "1 Zr at 2.08 to 2.10 Å and 3 Ag at 2.39 to 2.56 Å", "F4": "1 Zr at 2.04 Å and 3 Ag (1 at 2.45, 1 at 2.46 and 1 at 2.86 Å)"}, "shortest_distances_of_other_pairs_Å": {"Ag–Zr": 3.69}, "lowest_mixture_of_other_formulas": [{"formula": "Ag2ZrF6", "space_group": "C2/c", "share_of_atoms": 0.818, "formation_energy_eV_per_atom": -2.796, "structure_is_by_analogy": true}, {"formula": "AgF", "space_group": "P6_3/mmc", "share_of_atoms": 0.182, "formation_energy_eV_per_atom": -1.159, "structure_is_from": "our own calculations"}], "energy_above_that_mixture_meV_per_atom": 15}, "notes_on_the_results": {"notes": ["In a separate calculation of its elastic constants at 0 K, a strain lowered the structure's energy, so it came out mechanically unstable. These values are for it undistorted.", "Through its 7 F, Ag1 shares edges with 4 Ag and 3 Zr, and corners with 4 Ag and 1 Zr. Through its 6 F, Ag2 shares edges with 4 Ag and 2 Zr, and corners with 4 Ag (Ag–F–Ag 73 to 121°) and 2 Zr. Through its 7 F, Zr shares edges with 7 Ag, and corners with 5 Ag.", "The AgF in the mixture lies 20 meV per atom below a measured form, which is in space group Fm-3m (COD 9008598).", "No moments survive from a start with parallel spins.", "The band gap is indirect, from the zone-boundary point k = (0, 1, 0) to Γ. The least direct gap lies at Γ. Here k is in the reciprocal axes of the conventional cell."]}, "run_times": {"relaxation_and_ground_state": ["The learned potential PET-MAD, first guess at the structure, which DFT may not use (11 atoms): 11 s on 4 vCPUs (Intel Xeon).", "r²SCAN single point, 2 runs (11 atoms): 15 s (60 k-points, spin-polarised) and 25 s (240 k-points) on 4 vCPUs (AMD EPYC).", "r²SCAN relaxation (11 atoms, 60 k-points, 7 steps): 27 s on 4 vCPUs (AMD EPYC).", "r²SCAN single point with band energies (11 atoms, 60 k-points, bands at 117 k-points): 8 s on 16 vCPUs (AMD EPYC).", "r²SCAN single point with band energies (11 atoms, 60 k-points, bands at 41 k-points): 13 s on 4 vCPUs (AMD EPYC).", "Together these used 8.2 vCPU-minutes."]}}